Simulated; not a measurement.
{"formula": "ZrRh3B", "space_group": "Pm-3m", "property": "vacancy", "of": {"defect": "Rh vacancy", "charge": 0}, "method": {"name": "r²SCAN supercell, relaxed in a fixed cell", "program": "dft", "known_error": "In 25 pure metals the vacancy's energy was 0.3 eV from the measured one on average and up to 1.1 eV off; no alloy or metallic compound was checked, and of magnetic compounds only two oxides, whose O vacancies were 0.3 and 0.9 eV too high."}, "notes": ["It is in a supercell of 60 atoms that repeats every 10.1 Å.", "In the compound the chemical potential of Rh is at most its element's, and wherever it is lower, the vacancy costs less by as much."], "caution": "Some of these results are doubtful; see the notes after them.", "structure": {"cell": {"a": 4.11}, "sites": [["Zr", "1a", 0, 0, 0], ["Rh", "3c", 0, 0.5, 0.5], ["B", "1b", 0.5, 0.5, 0.5]], "relaxed_in": "r²SCAN", "starting_structure": "a calculated one from the Materials Project"}, "values": {"formation_energy_with_its_atom_put_in_its_element_eV": 0.21, "the_same_with_no_atom_moved_eV": 2.63, "element_as": "fcc Rh (space group Fm-3m)", "change_of_net_moment_muB": 0.0}, "ground_state": {"method": "r²SCAN", "program": "dft", "energy_above_hull_meV_per_atom": 36, "magnetic_order": "none"}, "notes_on_the_results": {"notes": ["Relaxing moves the nearest atoms: 2 B by 1.18 Å inwards. The distances that shorten by 0.4 Å or more, to under 3.6 Å, are 1 B–B from 4.11 to 1.76 Å, 8 B–Zr from 3.56 to 2.89 Å and 8 B–Rh from 4.60 to 3.55 Å.", "The defect shifts the Fermi level of so small a cell, so the energy can lie 0.5 eV above a lone defect's.", "A learned potential (PET-OMat) gave DFT its first guess, and found no other low minimum by pushing the atoms around this vacancy. Also relaxed: the same site from the undistorted crystal, 1.14 eV higher (its largest move is B's 0.55 Å). That comparison is only on the relaxation's coarser k-points."]}, "run_times": {"this_property": ["The learned potential PET-OMat, relaxations of a supercell with a vacancy (59 atoms, 1 defect position): 31 s on 16 vCPUs (Intel Xeon).", "r²SCAN relaxation in a fixed cell, 3 runs (3×3×3 k-mesh): from 45 s (60 atoms, 4 steps) to 56 s (59 atoms, 7 steps) on 16 vCPUs (AMD EPYC), summing to 2.5 min.", "r²SCAN single point, 6 runs (59 atoms): from 28 s (3×3×3 k-mesh) to 3.0 min (192 k-points) on 16 vCPUs (AMD EPYC), summing to 7.6 min.", "r²SCAN single point, 2 runs (5 atoms): 7 s (324 k-points) and 23 s (2,304 k-points) on 4 vCPUs (AMD EPYC).", "Together these used 2.9 vCPU-hours.", "Its runs, timed or not, include those on the perfect crystal, but not any shared ones behind its element's energy."]}}